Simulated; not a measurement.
{"material": "I4/mmm Pa(110) on Pm-3m Fe₄N(111)", "family": "joints between two conductors", "design": {"substrate": "Fe4N", "film": "Pa", "fit": 1}, "method": "One abrupt interface between two stoichiometric slabs in vacuum, at 0 K, with the film strained to the substrate. Indices are on the axes of each space group's standard setting. Each crystal was relaxed beforehand in r²SCAN+rVV10 in VASP. The learned potential PET-MAD ranked its faces and endings, and with D3 chose the arrangement, and but for magnetic metals and some other magnets set the film's thinning and inner displacements and each slab's far face, which DFT holds as they are. r²SCAN+rVV10 in our DFT code (PAW, 480 eV, dipole correction) relaxed up to 6 Å on each side of the interface, and the same atoms of each slab alone, for up to three pairs of endings. The values are those of the pair with the highest work of separation less the cost of its two cuts, which is the potential's less what the bare slabs gain in DFT.", "check_against_measurements": {"summary": "The works were compared with published values for 30 pairs. The 6 pairs of solid elements, whose values rest on estimated surface energies, were 0.27 J/m² off (root mean square), but the 24 of a metal on a carbide, nitride or boride, mostly measured as liquid drops and then raised by 28% (the median by which the solid metals' calculated surface energies exceed their liquids' measured surface tensions), were 1.3 J/m² too high on average, and their differences hardly beat predicting none (1.15 against 1.26 J/m²). The work functions of 41 faces, nearly all of elements, were 0.31 eV off, and 0.11 eV too low on average. Works between other compounds, and the distance, are unchecked. About a fifth of the library was added after this comparison: most of its magnets, ordered alloys and semimetals, every crystal of over 24 atoms, and those with Pr, Nd or a noble gas.", "properties": {"work of separation": {"bar": "missed, with an error in a change of 1.18 J/m², against a bar of 0.45 and 1.44 for predicting no change", "least_change_taken_as_resolved": "1.45 J/m²"}, "contact potential": {"bar": "missed, with an error in a change of 0.41 eV, against a bar of 0.30 and 0.82 for predicting no change", "least_change_taken_as_resolved": "0.45 eV"}}}, "warnings": ["r²SCAN often makes a magnetic metal's moments too large, as it may Fe₄N's.", "Nothing tests how far the two crystals would react in time, or whether this interface could be grown. Other faces, endings or oxygen contents can give very different values."], "substrate": {"formula": "Fe4N", "space_group": "Pm-3m", "lattice_lengths_A": [3.789, 3.789, 3.789], "face": "(111)", "cells_in_the_ending": 1, "outer_planes_before_relaxing": "N, Fe₄ at 1.1 Å, N at 2.2 Å", "on_the_relaxed_bare_face": "each element's outermost atom lies at a depth of 0.0 Å for N and 1.0 Å for Fe", "bare_work_function_eV": 5.66}, "film": {"formula": "Pa", "space_group": "I4/mmm", "lattice_lengths_A": [3.911, 3.911, 3.18], "face": "(110)", "cells_in_the_ending": 1, "outer_planes_before_relaxing": "Pa, Pa at 2.8 Å", "note": "The lattice lengths are the unstrained crystal's, and the bare levels the strained film's.", "bare_work_function_eV": 3.77}, "fit": "3 cells of Pa(110) on 1 of Fe₄N(111), with [1-1-3] along [10-1], in 24.9 Å² and 45 atoms; the film is strained by −2.7% and −3.1% in the plane and +4.1% along its normal", "values": {"work_of_separation_J_per_m2": 4.12, "shortest_distance_across_A": 2.34, "contact_potential_eV": -1.89}, "standard_errors": {}, "definitions": {"work_of_separation_J_per_m2": "The energy to part the interface into two relaxed slabs, with the film still strained.", "shortest_distance_across_A": "The shortest distance between an atom of the substrate and one of the film.", "contact_potential_eV": "The film's work function less the substrate's, on the bare faces that join."}, "search": ["the learned potential PET-MAD, with D3's dispersion, relaxed 32 placings of 2 pairs of endings, and has a work of separation of 5.25 J/m² for this one", "Fe₄N ends, before relaxing and in one cell of its face, in N, Fe₄ at 1.1 Å, N at 2.2 Å", "the potential has no spin, and was given Cr in place of Fe", "in the search, magnetic Fe₄N kept its bulk's structure throughout"], "other_endings": ["in the same DFT with Fe₄N ending in Fe₄, N at 1.1 Å, Fe₄ at 2.2 Å, which ranks 0.42 J/m² behind: contact potential −0.99 eV and work of separation 3.70 J/m², with a bare work function of 4.76 eV for Fe₄N and Pa–Fe nearest across (its joined cell's furthest atom, of Fe, moved 0.24 Å; less sure, for an unsettled relaxation)"], "bonding": "shortest distance across 2.34 Å (Pa–N, the film's atom first); contacts within 1.17 times their covalent radii and 0.7 Å of both atoms' shortest: Pa–N 12.1 per nm² at 2.34–2.40 Å, Pa–Fe 12.1 per nm² at 2.86–2.87 Å", "magnetism": ["bulk Fe₄N is ferromagnetic, with 2.7 to 3.1 µB on Fe and 10.9 µB for each formula unit, which came lowest from 6 collinear starts in VASP's r²SCAN before it was relaxed, by 132 meV for each magnetic atom; longer and non-collinear orders weren't tried, and the real crystal's may differ", "in our DFT code's spheres, which differ from VASP's, its magnetic atoms nearest the interface have 2.3 to 3.1 µB on Fe, against 2.6 to 3.1 µB on Fe at the bare face; inside the slab they have 2.5 to 3.1 µB on Fe", "with spins started as in the bulk, the joined cell has 64.9 µB, and its parts 66.9"], "moments_of_the_structures_atoms_bohr_magnetons": [3.18, 2.8, 2.8, 2.8, 0.05, 3.12, 2.5, 2.5, 2.5, 0.08, 3.11, 2.53, 2.52, 2.53, 0.08, 3.12, 2.52, 2.53, 2.52, 0.07, 3.12, 2.52, 2.51, 2.52, 0.03, 3.06, 2.34, 2.35, 2.33, 0.03, -0.01, -0.0, -0.01, 0.01, -0.13, -0.0, 0.01, -0.01, -0.01, -0.16, 0.01, 0.0, -0.0, 0.03, -0.14], "structure": {"cell_A": [[5.359, 0.0, 0.0], [-2.68, 4.641, 0.0], [0.0, 0.0, 38.4]], "symbols": "Fe Fe Fe Fe N Fe Fe Fe Fe N Fe Fe Fe Fe N Fe Fe Fe Fe N Fe Fe Fe Fe N Fe Fe Fe Fe N Pa Pa Pa Pa Pa Pa Pa Pa Pa Pa Pa Pa Pa Pa Pa", "substrate_atoms": 30, "positions_from_the_learned_potential_A": [[-0.0, 0.0, 6.67], [1.34, 2.32, 6.67], [2.68, 0.0, 6.67], [-1.34, 2.32, 6.67], [-0.0, 3.09, 7.76], [2.68, 1.55, 8.86], [-1.34, 3.87, 8.86], [-0.0, 1.55, 8.86], [1.34, 3.87, 8.86], [-0.0, 0.0, 9.95], [0.0, 3.09, 11.04], [4.02, 0.77, 11.04], [2.68, 3.09, 11.04], [1.34, 0.77, 11.04], [2.68, 1.55, 12.14], [-0.0, 0.0, 13.23], [1.34, 2.32, 13.23], [2.68, 0.0, 13.23], [-1.34, 2.32, 13.23], [0.0, 3.09, 14.33], [2.68, 1.55, 15.42], [-1.34, 3.87, 15.42], [0.0, 1.55, 15.42], [1.34, 3.87, 15.42], [-0.0, 0.0, 16.51], [0.0, 3.09, 17.61], [4.02, 0.77, 17.61], [2.68, 3.09, 17.61], [1.34, 0.77, 17.61], [2.68, 1.55, 18.7], [1.79, 0.12, 31.73], [-2.2, 3.95, 28.87], [1.85, 0.06, 26.04], [2.76, 3.74, 23.39], [1.59, 3.05, 20.17], [-0.88, 1.67, 31.73], [3.16, 0.85, 28.87], [-0.83, 1.61, 26.04], [2.68, 0.64, 22.76], [-0.91, 4.53, 20.15], [1.79, 3.22, 31.73], [0.48, 2.4, 28.87], [1.85, 3.16, 26.04], [0.11, 2.22, 23.38], [-0.86, 1.6, 20.22]], "relaxed_positions_A": [[0.0, 0.0, 6.67], [1.34, 2.32, 6.67], [2.68, 0.0, 6.67], [-1.34, 2.32, 6.67], [0.0, 3.09, 7.76], [2.68, 1.55, 8.86], [-1.34, 3.87, 8.86], [0.0, 1.55, 8.86], [1.34, 3.87, 8.86], [0.0, 0.0, 9.95], [0.0, 3.09, 11.04], [4.02, 0.77, 11.04], [2.68, 3.09, 11.04], [1.34, 0.77, 11.04], [2.68, 1.55, 12.14], [0.0, -0.0, 13.23], [1.34, 2.33, 13.22], [2.67, -0.0, 13.22], [-1.33, 2.32, 13.21], [-0.0, 3.09, 14.32], [2.67, 1.54, 15.39], [-1.35, 3.86, 15.42], [-0.03, 1.53, 15.4], [1.35, 3.84, 15.42], [-0.01, -0.0, 16.55], [-0.02, 3.08, 17.54], [3.9, 0.65, 17.58], [2.82, 3.1, 17.65], [1.29, 0.94, 17.57], [2.66, 1.54, 18.72], [1.61, 0.1, 31.59], [-2.38, 3.92, 28.73], [1.66, 0.04, 25.89], [2.96, 3.98, 23.09], [1.7, 3.1, 20.28], [-1.07, 1.64, 31.59], [2.97, 0.83, 28.73], [-1.02, 1.59, 25.89], [2.97, 0.88, 23.08], [-0.96, 4.6, 20.22], [1.61, 3.19, 31.59], [0.3, 2.37, 28.73], [1.66, 3.13, 25.89], [0.28, 2.43, 23.08], [-0.9, 1.57, 20.23]], "largest_force_eV_per_A": 0.044}, "run_times": ["structure search with the learned potential PET-MAD and D3 (45 atoms): 117 s on 16 vCPUs (Intel Xeon).", "r²SCAN+rVV10 relaxation of a slab in our DFT code, 6 runs (15 to 45 atoms): 299 to 4,479 s each on 16 vCPUs (AMD EPYC, Intel Xeon).", "r²SCAN+rVV10 single point of a slab in our DFT code, 3 runs (15 to 45 atoms): 167 to 3,223 s each on 16 vCPUs (Intel Xeon).", "r²SCAN+rVV10 relaxation of a slab in our DFT code, 3 runs (30 atoms): 158 to 264 s each on 16 vCPUs (AMD EPYC, Intel Xeon).", "r²SCAN+rVV10 single point of a slab in our DFT code, 2 runs (30 atoms): 87 to 110 s each on 16 vCPUs (AMD EPYC)."]}